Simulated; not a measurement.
{"title": "Pt dissolved in Ni₂Si", "series": ["Guests in Ni₂Si, between the sites", "Guests in Ni₂Si, on the Ni site", "Guests in Ni₂Si, on the Si site", "Pt in silicides, between the sites", "Pt in silicides, on a metal's site", "Pt in silicides, on a non-metal's site"], "method": "Plane-wave PAW DFT in our DFT code, in a neutral periodic cell of the ideal crystal, of fixed size, at 0 K, with no zero-point energy or spin–orbit coupling. The learned potential PET-OMat-S 1.0 proposed starting structures, and gives none of the values. r²SCAN relaxed them with quicker settings: a 2×2×2 k-mesh, a smearing of 0.2 eV, coarser grids, larger cores for a host's late metals, and plane waves that fade out around 390 eV. r²SCAN's energies are single points at those structures, on a 7×7×6 mesh (interpolated from a coarser one) with that cutoff at 570 eV and a search for lower electronic and magnetic states, and are extrapolated from a smearing of 0.1 eV to none. PBEsol, RPBE and optB86b-vdW gave single points on the coarse mesh, with spin only where r²SCAN has moments and with those structures stretched to each one's own lattice, and take r²SCAN's correction for the mesh.", "definitions": "A solution energy is that of putting one guest atom in the crystal, and is positive where that costs energy. The guest comes from face-centred cubic Pt. A removed host atom goes to a reservoir at either of two limits. Each is where the host meets that pure element (face-centred cubic Ni; diamond-cubic Si) or, if that comes first, where the other element's vacancies cost nothing. Each method has its own limits, which are named as in r²SCAN. These are outer bounds, which ignore antisites, the host's other compounds and any that the guest would form. A relaxation volume is by how much the defect would swell the crystal at a fixed shape (which the bulk modulus also assumes), from the cell's pressure. The strain energy is roughly what that swelling would take off the solution energy, and hasn't been taken off. A route's highest saddle includes the making of any vacancy, and so is its activation energy in equilibrium, along its easiest direction. Routes and sites that aren't listed aren't compared, and may be lower.", "known_errors": "These solution energies haven't been checked against measurements. Interstitials' barriers in compounds haven't been checked against measurements. In compounds, activation energies were on average 51% off the measured ones, and 9 of 10 were too high. That misses our mark for the values. In tests, a final mesh 1.6 times as dense moved 9 solution energies by 0.03 eV on average (0.9% of their size, and 0.06 eV at most). Cells of twice the size moved 15 solution energies by 0.05 eV on average (1.4% of their size, and 0.19 eV at most). VASP in our DFT code's place moved 9 solution energies by 0.01 eV on average (0.3% of their size, and 0.03 eV at most).", "doubts": ["Some of these results are doubtful; see the notes after them."], "host": {"name": "Ni₂Si", "structure": "Co₂Si type", "space_group": "Pnma (62)", "r²SCAN lattice constants, Å": [4.93, 3.698, 7.01], "r²SCAN bulk modulus, GPa": 219, "supercell": "96 sites, at least 10.19 Å from their images", "formation energy, eV per atom": {"r²SCAN": -0.53, "PBEsol": -0.62, "RPBE": -0.51, "optB86b-vdW": -0.54}, "r²SCAN mean Bader charges, e": {"Ni": -0.28, "Si": 0.56}, "r²SCAN chemical potentials, in eV from the pure elements'": {"Ni-rich": {"Ni": 0.0, "Si": -1.58}, "Si-rich": {"Ni": -0.79, "Si": 0.0}}}, "sites": {"on the Ni site": {"solution energy, eV": {"against pure Ni": {"r²SCAN": 0.11, "PBEsol": 0.18, "RPBE": 0.05, "optB86b-vdW": 0.13}, "Ni-rich": {"r²SCAN": 0.11, "PBEsol": 0.18, "RPBE": 0.05, "optB86b-vdW": 0.13}, "Si-rich": {"r²SCAN": -0.68, "PBEsol": -0.75, "RPBE": -0.72, "optB86b-vdW": -0.68}}, "agreement": "r²SCAN, PBEsol, RPBE and optB86b-vdW put its value against pure Ni from 0.05 to 0.18 eV, a spread of 118% of r²SCAN's value.", "in r²SCAN": {"guest's nearest atoms' distances, Å": {"Si": [2.41, 2.41, 2.45, 2.64, 2.64], "Ni": [2.6, 2.6, 2.62, 2.62, 2.65, 2.65, 2.73, 2.73]}, "guest's Bader charge, e": -1.14, "guest's Bader volume, Å³": 17.1, "guest's moment, μB": 0.0, "relaxation volume, Å³": 6.4, "those distances in the perfect crystal, Å": {"Si": [2.32, 2.32, 2.39, 2.55, 2.55], "Ni": [2.54, 2.54, 2.54, 2.54, 2.56, 2.61, 2.69, 2.69]}, "guest's distance from the site, Å": 0.07, "largest move of a host atom, Å": 0.15, "strain energy of the fixed cell, eV": 0.03, "atoms around the guest (x y z from it, Å)": "Si -1.36 1.90 -0.58; Si -1.36 -1.90 -0.58; Si 0.96 0.00 -2.26; Ni 1.51 1.88 -0.97; Ni 1.51 -1.88 -0.97; Ni -2.51 0.00 0.74; Ni 2.53 0.00 0.70; Si 1.28 1.88 1.35; Si 1.28 -1.88 1.35; Ni 0.68 0.00 2.56; Ni -1.94 0.00 -1.81; Ni -1.03 1.86 1.71; Ni -1.03 -1.86 1.71; Si -1.60 0.00 2.95; Ni -0.42 1.82 -2.79; Ni -0.42 -1.82 -2.79", "each Wyckoff site's energy over the lowest, with the quicker settings, eV": [["4c", 0.0], ["4c", 0.07]]}}, "on the Si site": {"solution energy, eV": {"against pure Si": {"r²SCAN": 1.91, "PBEsol": 2.09, "RPBE": 1.64, "optB86b-vdW": 1.75}, "Ni-rich": {"r²SCAN": 0.33, "PBEsol": 0.21, "RPBE": 0.1, "optB86b-vdW": 0.14}, "Si-rich": {"r²SCAN": 1.91, "PBEsol": 2.09, "RPBE": 1.64, "optB86b-vdW": 1.75}}, "agreement": "r²SCAN, PBEsol, RPBE and optB86b-vdW put its value against pure Si from 1.64 to 2.09 eV, a spread of 24% of r²SCAN's value.", "in r²SCAN": {"guest's nearest atoms' distances, Å": {"Ni": [2.44, 2.47, 2.47, 2.47, 2.47, 2.5, 2.52, 2.59, 2.66, 2.66], "Si": [2.73, 3.1, 3.1, 3.14]}, "guest's Bader charge, e": -0.69, "guest's Bader volume, Å³": 16.3, "guest's moment, μB": 0.0, "relaxation volume, Å³": 7.0, "those distances in the perfect crystal, Å": {"Ni": [2.29, 2.29, 2.29, 2.3, 2.32, 2.32, 2.39, 2.55, 2.55, 2.68]}, "guest's distance from the site, Å": 0.14, "largest move of a host atom, Å": 0.27, "strain energy of the fixed cell, eV": 0.03, "atoms around the guest (x y z from it, Å)": "Ni 0.10 0.00 -2.44; Ni 0.79 1.94 1.30; Ni 0.79 -1.94 1.30; Ni -1.19 2.08 -0.62; Ni -1.19 -2.08 -0.62; Ni -0.69 0.00 2.40; Ni 2.49 0.00 0.40; Ni -2.56 0.00 0.43; Ni 1.35 1.92 -1.26; Ni 1.35 -1.92 -1.26; Si -2.07 0.00 -1.77; Si -1.89 1.85 1.61; Si -1.89 -1.85 1.61; Si 2.51 0.00 -1.89; Ni 1.79 0.00 2.86"}}, "added, as an interstitial": {"solution energy, eV": {"r²SCAN": 3.04, "PBEsol": 3.2, "RPBE": 2.64, "optB86b-vdW": 2.88}, "agreement": "r²SCAN, PBEsol, RPBE and optB86b-vdW put it from 2.64 to 3.20 eV, a spread of 18% of r²SCAN's value.", "in r²SCAN": {"form": "The guest is on a site of Ni, 0.19 Å from its centre. Empty or shared site: Ni (3.3 Å from the guest). An atom of Ni (2.7 Å from the guest) lies off the sites, 2.06 Å from an atom of Si. An atom of Ni (3.8 Å from the guest) lies off the sites, 2.05 Å from an atom of Si.", "guest's nearest atoms' distances, Å": {"Si": [2.41, 2.45, 2.56, 2.63, 2.64], "Ni": [2.65, 2.65, 2.66, 2.68, 2.68, 2.71, 2.73, 2.75, 2.77]}, "guest's Bader charge, e": -0.95, "guest's Bader volume, Å³": 17.0, "guest's moment, μB": 0.0, "relaxation volume, Å³": 23.4, "atoms around the guest (x y z from it, Å)": "Si 1.42 -1.90 -0.42; Si 1.42 1.91 -0.59; Si -1.32 -0.17 -2.18; Si -1.26 1.88 1.35; Si -1.28 -1.84 1.40; Ni -1.62 1.88 -0.93; Ni -1.59 -1.93 -0.86; Ni -2.54 0.01 0.79; Ni -0.67 0.04 2.59; Ni 2.52 0.02 0.93; Ni 0.47 0.79 -2.55; Ni 2.24 -0.14 -1.56; Ni 1.02 1.86 1.75; Ni 1.01 -1.81 1.84; Ni 0.43 -1.79 -2.62; Si 1.54 0.02 3.10", "strain energy of the fixed cell, eV": 0.37}}}, "compared": {"Ni-rich": {"lowest of these sites": {"r²SCAN": "Ni site", "PBEsol": "Ni site", "RPBE": "Ni site", "optB86b-vdW": "Ni site"}, "each route's highest saddle over the guest on its lowest site, eV": {"as an interstitial": {"r²SCAN": 4.36, "PBEsol": 4.43, "RPBE": 3.79, "optB86b-vdW": 4.06}, "by Ni vacancies": {"r²SCAN": 2.32, "PBEsol": 2.45, "RPBE": 2.12, "optB86b-vdW": 2.28}}, "lowest of these routes": {"r²SCAN": "by Ni vacancies", "PBEsol": "by Ni vacancies", "RPBE": "by Ni vacancies", "optB86b-vdW": "by Ni vacancies"}}, "Si-rich": {"lowest of these sites": {"r²SCAN": "Ni site", "PBEsol": "Ni site", "RPBE": "Ni site", "optB86b-vdW": "Ni site"}, "each route's highest saddle over the guest on its lowest site, eV": {"as an interstitial": {"r²SCAN": 5.15, "PBEsol": 5.36, "RPBE": 4.56, "optB86b-vdW": 4.87}, "by Ni vacancies": {"r²SCAN": 1.53, "PBEsol": 1.51, "RPBE": 1.35, "optB86b-vdW": 1.48}}, "lowest of these routes": {"r²SCAN": "by Ni vacancies", "PBEsol": "by Ni vacancies", "RPBE": "by Ni vacancies", "optB86b-vdW": "by Ni vacancies"}}}, "notes_on_the_results": {"doubts": ["The route as an interstitial has doubts, which its own record lists."]}, "run_times": ["r²SCAN relaxation of the perfect supercell, in our DFT code (96 atoms): 31 s on 16 vCPUs (AMD EPYC).", "r²SCAN single points at the full cutoff, on the fine mesh with a search for lower electronic states, and on the coarse mesh, in our DFT code, 11 runs (96 to 97 atoms): 31 to 47 s each on one H100.", "single points in PBEsol, RPBE, optB86b-vdW, in our DFT code, 4 runs (96 to 97 atoms): 9 to 37 s each on one H100.", "relaxations of a reference crystal or molecule in each functional, in our DFT code, 8 runs (1 to 12 atoms): 11 to 124 s each on 8 vCPUs (AMD EPYC, AMD EPYC 9755, Intel Xeon 6975P-C).", "a search for single sites' forms with the learned potential PET-OMat-S 1.0, which only proposes structures, 2 runs (96 atoms): 46 to 62 s each on 4 vCPUs (Intel Xeon).", "r²SCAN relaxations of one site, in our DFT code, 2 runs (96 atoms): 53 to 72 s each on 8 vCPUs (AMD EPYC 9755).", "a search for forms and paths with the learned potential PET-OMat-S 1.0, which only proposes structures (97 atoms): 3,631 s on 8 vCPUs (AMD EPYC).", "a stretch of the search for the lowest path, which is many r²SCAN relaxations and elastic bands, in our DFT code (97 atoms): 595 s on one H100."]}